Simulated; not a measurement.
{"material": "amorphous SiO₂/largely crystalline HfO₂ with an oxide layer of 75% Al and 25% Te", "family": "dipole layers between amorphous silica and largely crystalline hafnia", "design": {"dopant": "Al", "codopant": "Te", "share": 25}, "added_cations_1e14_per_cm2": {"Al": 5.44, "Te": 1.81}, "method": "Learned potentials made this structure. NEP89 quenched the two films, and PET-MAD relaxed them, and then, with every mass set to 25 u, melted the middle of the stack at 5000 K, held it at 3200 K for 4.5 ps, cooled it to 1400 K in 9 ps and then to 100 K, and relaxed it. r²SCAN at 500 eV (PAW, Γ point, dipole correction) then relaxed it for up to 12 steps, towards 0.12 eV/Å. Atoms tagged 0 stayed where the potentials put them, and those tagged 2 moved as one body. The undoped stacks' and crystalline oxides' values were calculated beforehand in the DFT code, with the same PAW files. A threshold shift is the vacuum step of a blank, which is the same stack with a layer of HfO₂, less this stack's.", "check_against_measurements": "This method missed its check: for six elements, differences between mean shifts were 0.32 V off, where 0.25 was allowed and predicting no change gives 0.44. That supports a large change's direction, and not its size. The other quantities are unchecked. Measured with Al alone, in other stacks: +40 mV for each 10¹⁴/cm² (Suarez-Segovia et al., IEEE Electron Device Letters), and +0.12 V for 0.56 nm of its oxide (Zheng et al., IEEE Transactions on Electron Devices, 2022). No measured shift was compared for Te.", "limits": "There is no silicon channel, gate metal or fixed charge, and the layer was put at the interface by hand. The potentials have no explicit long-range electrostatics. PET-MAD's energies favour large dipoles more than r²SCAN's do, so it probably exaggerates differences between layers. The slab's free faces can set its gap. The melt's height is fixed by an assumed volume for each oxide, which the added thickness mostly repeats.", "note": "This is one small glass. Its step scatters from glass to glass by 0.6 to 1.2 V, depending on the layer, so only the mean of many is a prediction. A state's shares are as the DFT code divides it among the atoms, and another division would give other shares.", "zero_of_the_shifts": "The blank only adds HfO₂ to HfO₂, which should shift nothing, yet its vacuum step lies 0.26 ± 0.05 V from that of the stack with no layer, for an unknown cause. So the zero of these shifts is unsure by about that much, and those from the blank were mostly more negative than the measured ones. This layer's mean shift is negative from the blank and positive from the stack with no layer, so the calculation doesn't show which way it moves a threshold.", "threshold_shift_of_all_cells_V": {"mean": -0.056, "standard_error": 0.079, "cells": 127, "mean_from_the_stack_with_no_layer": 0.21}, "r2SCAN": {"vacuum_step_hafnia_less_silica_eV": -1.494, "slab_gap_eV": 3.994, "highest_filled_state_shares": {"O": 0.95, "Si": 0.01, "Hf": 0.01, "Al": 0.02, "Te": 0.01}, "lowest_empty_state_shares": {"O": 0.45, "Si": 0.01, "Hf": 0.06, "Al": 0.01, "Te": 0.46}, "threshold_shift_V": -0.186, "largest_force_left_eV_per_angstrom": 0.071, "dopants": {"Al": {"effective_coordination_number": 3.83, "oxygen_bond_angstrom": 1.756, "share_of_its_oxygens_on_Si": 0.43, "share_of_its_oxygens_on_Hf": 0.52}, "Te": {"effective_coordination_number": 2.95, "oxygen_bond_angstrom": 1.899, "share_of_its_oxygens_on_Si": 0.0, "share_of_its_oxygens_on_Hf": 0.83}}, "Si_O_Si_bridges": 43, "oxygens_on_one_Si": 10, "O_O_bonds": 0}, "structure_from_the_learned_potentials": {"cell_angstrom": [10.5, 10.5, 29.0], "elements": "O O Si O O Si O Si Si O O O Si O O O O O O O O O O Si O O O O O Si Si O Si Si O O O O Si O O O O Si Si O Si Si Si O O Si Si O Si O O O Si O O O Si O Si O O Si O O O Si O O Hf O O O Hf O Hf O O O O O O Hf O O Hf O O O O O Hf O Hf O Hf O Hf O Hf Hf O Hf Hf Hf O Hf O O Hf O O Hf O Hf O Hf O O O O O O O O Hf Hf O Hf O O O O Hf O Hf O O O O Al O Te O O O O Al O O O Al Al Al Te O O Al O O", "tags": "101110010000011110111100011001100101111000100010100000101101001000011010121221211211122112111121122211222212222121212122112212211112111222211212111111111111111111111", "positions_angstrom": [[6.767, 6.823, 11.169], [4.267, 9.809, 8.849], [1.841, 2.794, 10.521], [9.462, 7.301, 16.012], [0.534, 2.417, 11.436], [1.011, 0.326, 6.802], [6.202, 9.382, 6.928], [6.549, 10.435, 12.03], [4.406, 6.244, 7.27], [1.91, 1.123, 5.7], [3.037, 5.492, 7.661], [6.726, 3.792, 5.241], [10.164, 8.204, 6.689], [1.171, 6.427, 10.063], [7.468, 2.717, 14.941], [1.472, 1.043, 15.874], [8.491, 3.308, 11.534], [7.624, 4.59, 7.659], [2.571, 9.523, 10.714], [4.868, 2.54, 13.621], [2.556, 4.077, 11.385], [2.663, 1.477, 10.04], [8.337, 10.475, 7.919], [10.288, 6.881, 9.23], [7.386, 8.302, 8.967], [1.531, 3.731, 9.238], [7.622, 9.282, 11.483], [5.408, 3.419, 7.522], [9.9, 5.67, 8.224], [3.759, 9.024, 11.749], [5.391, 6.715, 12.07], [10.489, 1.35, 7.507], [3.357, 1.663, 6.227], [1.494, 5.499, 11.374], [8.288, 2.269, 6.587], [0.04, 4.916, 11.772], [4.232, 7.542, 11.235], [4.992, 5.178, 12.282], [7.718, 7.952, 10.521], [9.252, 4.658, 5.737], [2.946, 2.609, 7.508], [0.332, 9.541, 6.076], [5.053, 10.025, 11.586], [2.288, 4.052, 7.836], [7.985, 3.82, 6.268], [8.599, 2.178, 9.223], [7.592, 2.549, 10.451], [4.647, 9.438, 7.308], [2.826, 10.43, 9.4], [0.233, 6.815, 6.054], [1.908, 10.267, 8.026], [6.268, 4.406, 8.512], [8.918, 1.454, 7.825], [4.84, 5.424, 5.904], [9.955, 3.462, 12.155], [10.433, 8.205, 8.303], [2.026, 6.35, 12.634], [6.494, 3.639, 9.905], [7.622, 9.087, 7.582], [9.216, 7.281, 10.405], [4.16, 0.255, 6.454], [5.475, 5.844, 8.479], [8.66, 3.774, 14.96], [4.175, 7.852, 7.06], [10.364, 5.351, 6.692], [8.543, 8.26, 6.529], [1.026, 4.237, 6.835], [2.259, 5.83, 14.188], [5.545, 7.482, 13.475], [4.233, 2.712, 5.31], [6.91, 1.278, 11.154], [5.255, 3.833, 5.926], [8.305, 5.58, 17.852], [6.789, 0.74, 23.699], [7.067, 2.418, 19.644], [6.792, 4.24, 23.709], [1.538, 0.738, 23.7], [6.825, 7.659, 16.778], [2.833, 9.481, 23.331], [3.323, 6.318, 18.37], [7.109, 5.924, 19.567], [9.559, 2.488, 21.94], [5.648, 0.73, 20.036], [10.478, 9.11, 14.243], [0.213, 10.265, 18.114], [9.23, 7.74, 23.752], [6.837, 5.987, 21.747], [4.426, 4.315, 18.418], [5.654, 4.254, 20.114], [6.834, 9.49, 21.742], [1.728, 5.929, 19.549], [0.64, 0.815, 20.222], [3.262, 3.219, 17.027], [0.79, 2.758, 17.922], [6.838, 2.497, 21.745], [2.759, 4.295, 14.092], [9.594, 4.109, 18.306], [1.586, 5.984, 21.747], [2.836, 2.484, 23.333], [6.79, 7.741, 23.701], [7.133, 9.2, 19.753], [0.596, 5.685, 17.885], [8.085, 9.487, 23.326], [4.306, 9.483, 21.94], [0.172, 0.738, 22.226], [8.086, 2.486, 23.33], [3.537, 9.255, 18.532], [8.086, 5.987, 23.332], [2.834, 5.982, 23.335], [0.171, 7.737, 22.226], [3.979, 7.734, 23.758], [6.78, 9.528, 15.852], [3.984, 4.232, 23.759], [6.13, 9.611, 18.008], [5.42, 7.734, 22.23], [1.038, 7.811, 19.927], [4.308, 5.985, 21.947], [0.325, 9.889, 16.082], [1.537, 7.734, 23.702], [0.174, 4.238, 22.23], [2.94, 4.152, 19.759], [4.762, 0.649, 18.124], [9.23, 0.735, 23.751], [9.557, 9.488, 21.934], [8.175, 4.171, 19.876], [3.978, 0.729, 23.753], [1.588, 2.494, 21.746], [8.717, 10.308, 16.581], [0.386, 4.25, 20.05], [2.979, 1.1, 19.052], [4.818, 7.742, 17.815], [5.425, 4.237, 22.234], [8.602, 2.313, 18.234], [1.738, 2.484, 19.701], [8.237, 7.616, 19.727], [4.31, 2.487, 21.946], [1.584, 9.485, 21.744], [9.233, 4.235, 23.753], [5.419, 0.735, 22.228], [5.617, 7.68, 19.913], [1.688, 9.673, 19.413], [1.541, 4.237, 23.708], [8.205, 0.382, 19.608], [9.558, 5.987, 21.943], [5.594, 2.562, 18.228], [0.638, 6.779, 16.512], [8.051, 5.314, 14.954], [9.373, 7.605, 14.034], [9.652, 3.716, 16.257], [7.821, 8.534, 14.405], [5.665, 0.806, 16.109], [0.862, 5.949, 14.99], [7.912, 6.372, 16.36], [3.315, 6.698, 15.003], [5.722, 5.78, 17.994], [6.603, 0.247, 13.654], [4.107, 3.924, 13.031], [4.192, 8.071, 14.416], [9.14, 0.628, 18.144], [1.578, 2.94, 16.136], [3.291, 9.052, 13.285], [9.754, 3.408, 13.75], [6.065, 1.746, 14.568], [4.768, 8.739, 15.944], [1.336, 8.356, 16.734]]}, "structure_after_r2SCAN": {"cell_angstrom": [10.5, 10.5, 29.0], "elements": "O O Si O O Si O Si Si O O O Si O O O O O O O O O O Si O O O O O Si Si O Si Si O O O O Si O O O O Si Si O Si Si Si O O Si Si O Si O O O Si O O O Si O Si O O Si O O O Si O O Hf O O O Hf O Hf O O O O O O Hf O O Hf O O O O O Hf O Hf O Hf O Hf O Hf Hf O Hf Hf Hf O Hf O O Hf O O Hf O Hf O Hf O O O O O O O O Hf Hf O Hf O O O O Hf O Hf O O O O Al O Te O O O O Al O O O Al Al Al Te O O Al O O", "tags": "101110010000011110111100011001100101111000100010100000101101001000011010121221211211122112111121122211222212222121212122112212211112111222211212111111111111111111111", "positions_angstrom": [[6.83, 6.762, 11.087], [4.267, 9.809, 8.849], [1.879, 2.743, 10.472], [9.617, 7.313, 15.727], [0.562, 2.362, 11.352], [1.011, 0.326, 6.802], [6.202, 9.382, 6.928], [6.57, 10.419, 11.94], [4.406, 6.244, 7.27], [1.91, 1.123, 5.7], [3.037, 5.492, 7.661], [6.726, 3.792, 5.241], [10.164, 8.204, 6.689], [1.206, 6.423, 10.0], [7.492, 2.75, 14.743], [1.704, 1.01, 15.574], [8.523, 3.366, 11.458], [7.624, 4.59, 7.659], [2.562, 9.493, 10.679], [4.931, 2.467, 13.339], [2.646, 3.995, 11.323], [2.721, 1.452, 10.003], [8.337, 10.475, 7.919], [10.288, 6.881, 9.23], [7.386, 8.302, 8.967], [1.536, 3.729, 9.236], [7.635, 9.27, 11.416], [5.408, 3.419, 7.522], [9.9, 5.67, 8.224], [3.792, 8.998, 11.662], [5.428, 6.674, 11.934], [10.489, 1.35, 7.507], [3.357, 1.663, 6.227], [1.581, 5.463, 11.269], [8.288, 2.269, 6.587], [0.144, 4.872, 11.697], [4.306, 7.55, 11.097], [5.016, 5.141, 12.074], [7.744, 7.933, 10.49], [9.252, 4.658, 5.737], [2.946, 2.609, 7.508], [0.332, 9.541, 6.076], [5.064, 10.033, 11.52], [2.288, 4.052, 7.836], [7.985, 3.82, 6.268], [8.599, 2.178, 9.223], [7.595, 2.567, 10.43], [4.647, 9.438, 7.308], [2.83, 10.409, 9.382], [0.233, 6.815, 6.054], [1.908, 10.267, 8.026], [6.268, 4.406, 8.512], [8.918, 1.454, 7.825], [4.84, 5.424, 5.904], [10.007, 3.43, 12.046], [10.433, 8.205, 8.303], [2.193, 6.309, 12.486], [6.473, 3.627, 9.896], [7.622, 9.087, 7.582], [9.254, 7.288, 10.419], [4.16, 0.255, 6.454], [5.475, 5.844, 8.479], [8.719, 3.768, 14.773], [4.175, 7.852, 7.06], [10.364, 5.351, 6.692], [8.543, 8.26, 6.529], [1.026, 4.237, 6.835], [2.404, 5.782, 14.039], [5.588, 7.42, 13.344], [4.233, 2.712, 5.31], [6.941, 1.281, 11.117], [5.255, 3.833, 5.926], [8.531, 5.631, 17.595], [7.04, 0.719, 23.396], [7.28, 2.396, 19.345], [7.043, 4.219, 23.406], [1.789, 0.717, 23.397], [6.992, 7.674, 16.501], [3.084, 9.46, 23.028], [3.543, 6.299, 18.115], [7.322, 5.919, 19.273], [9.81, 2.467, 21.637], [5.865, 0.714, 19.754], [10.587, 9.12, 13.94], [0.401, 10.243, 17.798], [9.482, 7.719, 23.449], [7.088, 5.966, 21.445], [4.648, 4.285, 18.116], [5.864, 4.254, 19.811], [7.085, 9.469, 21.439], [1.944, 5.9, 19.257], [0.84, 0.791, 19.913], [3.451, 3.178, 16.708], [0.966, 2.732, 17.622], [7.089, 2.476, 21.443], [2.924, 4.257, 13.951], [9.781, 4.116, 18.032], [1.837, 5.963, 21.445], [3.087, 2.463, 23.03], [7.041, 7.72, 23.398], [7.355, 9.192, 19.451], [0.804, 5.672, 17.609], [8.336, 9.466, 23.023], [4.557, 9.462, 21.637], [0.423, 0.717, 21.923], [8.337, 2.465, 23.027], [3.734, 9.216, 18.298], [8.337, 5.966, 23.03], [3.086, 5.961, 23.032], [0.422, 7.716, 21.924], [4.23, 7.713, 23.455], [6.927, 9.547, 15.586], [4.235, 4.211, 23.457], [6.325, 9.612, 17.732], [5.671, 7.713, 21.927], [1.243, 7.785, 19.634], [4.559, 5.964, 21.644], [0.507, 9.885, 15.777], [1.788, 7.713, 23.4], [0.426, 4.216, 21.927], [3.152, 4.107, 19.431], [4.937, 0.627, 17.858], [9.481, 0.714, 23.448], [9.808, 9.467, 21.631], [8.378, 4.16, 19.586], [4.229, 0.708, 23.45], [1.839, 2.473, 21.444], [8.885, 10.313, 16.284], [0.611, 4.221, 19.761], [3.14, 1.074, 18.712], [5.016, 7.715, 17.565], [5.676, 4.216, 21.931], [8.806, 2.295, 17.965], [1.93, 2.46, 19.399], [8.453, 7.614, 19.447], [4.562, 2.466, 21.643], [1.835, 9.464, 21.441], [9.485, 4.214, 23.451], [5.671, 0.714, 21.925], [5.846, 7.658, 19.619], [1.882, 9.647, 19.118], [1.792, 4.216, 23.405], [8.425, 0.363, 19.32], [9.809, 5.966, 21.641], [5.798, 2.539, 17.951], [0.782, 6.77, 16.246], [8.152, 5.319, 14.702], [9.504, 7.611, 13.768], [9.721, 3.74, 16.041], [7.944, 8.496, 14.131], [5.749, 0.812, 15.889], [0.972, 5.874, 14.762], [8.067, 6.381, 16.104], [3.416, 6.655, 14.903], [5.943, 5.746, 17.678], [6.675, 0.207, 13.558], [4.143, 3.849, 12.762], [4.265, 8.036, 14.295], [9.34, 0.616, 17.848], [1.772, 2.896, 15.86], [3.319, 8.989, 13.191], [9.832, 3.304, 13.624], [6.107, 1.76, 14.376], [4.907, 8.76, 15.742], [1.502, 8.344, 16.404]]}, "run_times": ["melt and quench of 2 cells with the learned potential PET-MAD, 64 runs (165 atoms): 1,908 to 4,987 s each on 4 vCPUs (AMD EPYC, Intel Xeon).", "r²SCAN relaxation, 128 runs (165 atoms): 108 to 736 s each on 16 vCPUs (AMD EPYC, Intel Xeon).", "HSE06 single point, 4 runs (165 atoms): 373 to 729 s each on 16 vCPUs (AMD EPYC, Intel Xeon)."]}